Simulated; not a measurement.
{"formula": "AuF3", "space_group": "R-3c", "property": "refractive index and optical absorption", "method": {"name": "r²SCAN by independent particles, moved to HSE06's gap, without excitons, local fields, phonons or spin–orbit coupling", "program": "dft", "known_error": "We have no test on magnets, and in our tests on 54 other crystals with direct gaps over 1.2 eV, it missed the refractive index measured below the gap by 3% on average."}, "notes": ["Spin–orbit coupling, which is left out, narrows the band gap by an estimated 0.06 eV, and may move the onsets by as much.", "The onsets share the error of HSE06's gap. We have no test on such magnets, and in our tests on 44 magnetic insulators of 3d metals HSE06 missed the measured gap by 0.7 eV on average.", "Coordinates of k are in the reciprocal axes of the conventional cell.", "The remaining notes are on the crystal's structure and ground state.", "r²SCAN can choose the wrong magnetic order, or give one to a crystal that really has none."], "caution": "Some of these results are doubtful; see the notes after them.", "structure": {"cell": {"a": 5.75, "c": 14.425}, "sites": [["Au", "6b", 0, 0, 0], ["F", "18e", 0.4402, 0, 0.25]], "relaxed_in": "r²SCAN", "starting_structure": "a calculated one from the Alexandria database"}, "values": {"refractive_index_at_long_wavelengths": 3.39, "electronic_permittivity": 11.5, "refractive_index_at_589_nm": 6.22, "refractive_index_at_589_nm_by_polarisation": {"across c": 6.17, "along c": 6.32}, "birefringence_at_long_wavelengths": 0.066, "birefringence_at_589_nm": 0.143, "abbe_number": null, "onset_of_direct_absorption_at_1_per_μm_eV": 2.28, "onset_above_band_gap_eV": 0.73, "onset_of_direct_absorption_at_10_per_μm_eV": 2.28, "direct_absorption_at_589_nm_per_μm": 0, "efficiency_of_an_ideal_solar_cell_0.5_μm_thick_by_direct_absorption_percent": 10.4}, "ground_state": {"method": "r²SCAN", "program": "dft", "energy_above_hull_meV_per_atom": 115, "magnetic_order": "antiferromagnetic"}, "notes_on_the_results": {"notes": ["Every transition is moved up by 1.50 eV, which makes the least direct gap 2.28 eV, as in HSE06. The band gap in HSE06 is 1.56 eV, and without phonons nothing is absorbed between the two.", "The transition across r²SCAN's least direct gap, at the zone-boundary point k = (0.5, 0, 0.5), is weak: its Kane energy 2|p|²/m is 0.93 eV, as a mean over polarisations (1.4 across c and 0.02 along c). The first transition at that point whose mean Kane energy is 1 eV or more lies 0.04 eV higher. But absorption is strong just above that gap, so the transition across the least direct gap doesn't describe the edge.", "Up to 9 eV, the mean ε₂, smoothed by 0.1 eV, has peaks of 75 at 2.4 eV, 4.2 at 4.1 eV and 1.9 at 6.8 eV.", "The mean index doesn't rise from 656 nm to 486, where it is 4.95 and 2.60, so it has no Abbe number.", "Sunlight (AM1.5G) offers 27.0 mA/cm² above the band gap of 1.56 eV, of which a film 500 nm thick on a mirror, with no reflection at its front, absorbs 9.2 by direct transitions. With only the radiative loss of a perfect absorber with that gap, a film's efficiency would be 10.4%. With so indirect a gap a real film also absorbs with a phonon's help, as silicon does, and could be far more efficient. That is as uncertain as the absorption near the edge.", "The shift exceeds the gap that it corrects, so the strength of the absorption near the edge is uncertain. Where that absorption is strong, the index is uncertain too, even at long wavelengths. In a magnet one shift for all transitions is crude, and those within an ion's own shell, which colour many such crystals, are missing. If p, d or f levels of Au form a band edge, spin–orbit coupling mixes them, which can brighten a weak or forbidden transition, though not one that parity forbids.", "The remaining notes are on the crystal's structure and ground state.", "The crystal lies 115 meV per atom above another structure of this formula, one from the Materials Project in space group P6_122.", "Without a U, the gap in r²SCAN of a compound with moments on an open d shell can be several times too narrow."]}, "run_times": {"this_property": ["HSE06 single point with band energies (8 atoms, 4×4×4 k-mesh, bands at 2 k-points, spin-polarised): 25 s on 16 vCPUs (AMD EPYC).", "r²SCAN single point with independent-particle optics (8 atoms, 7×7×7 k-mesh, 69 bands, k·p interpolation between the k-points, spin-polarised): 60 s on 4 vCPUs (AMD EPYC).", "r²SCAN single point with independent-particle optics (8 atoms, 7×7×7 k-mesh, 1 k-point for the optics, 12 empty bands, spin-polarised): 39 s on 4 vCPUs (AMD EPYC).", "Together these used 13 vCPU-minutes."]}}